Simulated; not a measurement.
{"formula": "ErMg", "space_group": "Pm-3m", "property": "orbital make-up of the electronic states", "method": {"name": "r²SCAN, with Löwdin's projections of the states", "program": "our DFT code", "known_error": "In our tests on 61 crystals, our DFT code and VASP agreed within 0.05 eV on a centre and 1 point on a share nine times in ten, but another choice of orbitals often changes a share by 10 to 60% of itself, and typically moves a centre by 0.1 eV, or by 0.3 for an early metal's d and 0.7 for a metal's p."}, "notes": ["Our DFT code projects the states on free atoms' orbitals, made orthogonal by Löwdin's method, and our own script averages over energy, so counts and shares are approximate.", "A shell's centre is the mean energy of the middle 80% of its filled states, over all its element's atoms, and its marks are the means around their 10% and 90% points. Its count includes its share of the bonds, so a formally empty shell has one too.", "Energies are from the Fermi level, and states are counted down to −17 eV. A shell may have gaps between its marks, so its centre is a mean and needn't be a level. Weight in a distant band can pull a mark far out, and the centre too.", "Densities of states are of both spins, and are converged to about 5%, except beside narrow peaks and in dips. Those at the Fermi level are averaged over about 0.1 eV, so beside a steep edge they take in its tail.", "The rest of the states lies in shells that aren't named, such as most elements' outer s, or in no orbital, as between the atoms. Most metals' empty p shells aren't projected on, so their neighbours' counts and shares take in part of that weight.", "The d shell of Er is wide enough to take in part of the neighbours' states, so its weight in the filled states and at the Fermi level can be too high.", "The remaining notes are on the crystal's structure and ground state.", "Er is calculated as trivalent, with its 4f electrons held in the core, so their moment and levels are left out. Its PAW file is pslibrary's, regenerated with an added f projector that was set by agreement with VASP."], "caution": "The crystal's structure or ground state is in some doubt; see the notes after the results.", "values": {"filled_shells": {"Er 5d": {"electrons_per_atom": 2.5, "centre_eV": -1.16, "lower_mark_eV": -2.9, "upper_mark_eV": -0.1}}, "states_at_the_fermi_level_per_eV_per_atom": 1.15, "mean_states_per_eV_per_atom_in_ranges_from_the_fermi_level": {"−1.5 to 0 eV": 0.79, "−0.3 to 0 eV": 1.2, "0 to 0.3 eV": 0.89, "0 to 1.5 eV": 0.73}, "shares_at_the_fermi_level_percent": {"Er 5d": 78, "the rest": 22}, "states_at_the_fermi_level_per_eV_per_atom_of_its_element": {"Er 5d": 1.79}}, "structure": {"cell": {"a": 3.762}, "sites": [["Er", "1a", 0, 0, 0], ["Mg", "1b", 0.5, 0.5, 0.5]], "relaxed_in": "r²SCAN", "starting_structure": "a measured one from the Crystallography Open Database"}, "ground_state": {"method": "r²SCAN", "program": "our DFT code", "energy_above_hull_meV_per_atom": 0, "magnetic_order_without_4f_moments": "none"}, "notes_on_the_results": {"notes": ["Within 1.5 eV of the Fermi level the density of states, per eV and atom and averaged over about 0.1 eV, is highest (1.26) at −0.10 eV. It stays above half of that from −0.47 to +0.38 eV. Within 1.5 eV of the Fermi level it is lowest (0.46) at +0.95 eV.", "The remaining notes are on the crystal's structure and ground state.", "Learned potentials relaxed some other structures of this formula and put them higher, and DFT didn't calculate them, so one may still be lower."]}, "run_times": {"this_property": ["Our DFT code, r²SCAN single point with density of states (2 atoms, 10×10×10 k-mesh, 18×18×18 k-mesh for the density of states): 6 s on 4 vCPUs (AMD EPYC)."]}}